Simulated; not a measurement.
{"formula": "MnV2TeO7", "space_group": "P-1", "property": "dielectric response", "method": {"name": "r²SCAN+U (U = 1.7 eV on Mn and 1 eV on V) finite displacements for the vibrations and the Born charges, by forces and Berry phases, and HSE06 perturbation theory for the electronic permittivity, at 0 K, in its magnetic order", "program": "dft", "known_error": "In our tests of this method on magnetic insulators in which HSE06 gave a value, most of them with a U, the electronic permittivity was typically 5% from the measured one (12 crystals, whose mean errors reached 10%), and the static one typically 7% (15, many measured at room temperature, whose mean errors reached 21%)."}, "notes": ["Perturbation theory here doesn't take r²SCAN with spin, so the electronic permittivity is HSE06's, on the same structure.", "The indices and the reflectance, at normal incidence, hold well below the gap and above the vibrations, and the polarisability is by Clausius and Mossotti's relation. A single permittivity is a mean over directions, and the single index and the reflectance follow from the mean electronic permittivity. The principal indices are listed lowest first, and the birefringence is their spread.", "Tensors have x along a and y in the plane of a and b, and a Born tensor is that of the atom at its site's listed position, with a row for each direction of the field. An element's sites are numbered in the structure's order.", "The listed frequencies are harmonic, at Γ and transverse, with each degenerate set given once. Stability away from Γ wasn't calculated.", "The values leave out spin–orbit coupling.", "The remaining notes are on the crystal's structure and ground state.", "In our tests on oxides, the gap in r²SCAN with a U missed measured ones by 0.5 eV on average, and was about as often too wide as too narrow.", "r²SCAN+U can choose the wrong magnetic order, or give one to a crystal that really has none."], "caution": "Some of these results are doubtful; see the notes after them.", "values": {"static_permittivity": 10.2, "electronic_permittivity": 4.37, "ionic_permittivity": 5.81, "refractive_index": 2.09, "principal_refractive_indices": [2.019, 2.075, 2.173], "birefringence": 0.153, "reflectance_below_the_gap": 0.124, "electronic_polarisability_Å3_per_formula_unit": 18.2, "static_permittivity_tensor": [[13.2, -0.99, 0.06], [-0.99, 9.25, -0.27], [0.06, -0.27, 8.04]], "electronic_permittivity_tensor": [[4.61, -0.2, 0.12], [-0.2, 4.16, -0.01], [0.12, -0.01, 4.34]], "born_charges_e": [{"site": "Mn", "mean": 2.52, "tensor": [[2.6, 0.16, 0.17], [0.02, 2.48, -0.24], [0.23, 0.24, 2.48]]}, {"site": "V1", "mean": 3.58, "tensor": [[4.05, 0.16, 0.21], [0.49, 3.51, 0.44], [-0.2, 0.44, 3.18]]}, {"site": "V2", "mean": 4.0, "tensor": [[3.98, -0.14, 0.41], [-0.31, 4.16, 0.26], [0.74, -0.26, 3.85]]}, {"site": "Te", "mean": 3.65, "tensor": [[5.04, -0.84, -0.7], [-0.75, 3.15, -0.36], [-0.62, -0.72, 2.76]]}, {"site": "O1", "mean": -1.65, "tensor": [[-1.22, 0.48, 0.48], [0.49, -1.73, -0.83], [0.6, -1.01, -2.0]]}, {"site": "O2", "mean": -2.07, "tensor": [[-3.56, 0.42, -0.36], [0.86, -1.75, 0.37], [0.29, 0.41, -0.9]]}, {"site": "O3", "mean": -2.17, "tensor": [[-2.08, -1.04, -0.47], [-1.07, -2.66, 0.08], [-0.51, -0.05, -1.77]]}, {"site": "O4", "mean": -1.82, "tensor": [[-1.76, 0.13, -0.72], [0.27, -1.04, 0.31], [-0.93, 0.17, -2.66]]}, {"site": "O5", "mean": -1.77, "tensor": [[-1.9, 0.26, 0.27], [0.28, -1.04, 0.23], [0.21, -0.26, -2.38]]}, {"site": "O6", "mean": -2.39, "tensor": [[-2.59, -0.41, 0.15], [-0.76, -2.81, -0.1], [0.14, 0.39, -1.78]]}, {"site": "O7", "mean": -1.87, "tensor": [[-2.56, 0.83, 0.56], [0.47, -2.26, -0.18], [0.05, 0.65, -0.78]]}], "infrared_active_frequencies_cm-1": [115, 142, 152, 168, 176, 185, 201, 211, 215, 242, 255, 285, 292, 322, 341, 352, 364, 395, 453, 470, 475, 523, 562, 575, 617, 681, 688, 750, 795, 898], "permittivity_that_each_adds": [0.21, 0.02, 0.32, 0.19, 0.05, 0.48, 0.11, 0.31, 0.01, 0.09, 0.54, 0.26, 0.17, 0.02, 0.18, 0.02, 0.23, 0.29, 0.17, 0.05, 0.26, 0.93, 0.12, 0.23, 0.14, 0.05, 0.04, 0.12, 0.09, 0.1], "other_optical_frequencies_cm-1": [82, 94, 111, 133, 149, 164, 191, 199, 211, 222, 225, 262, 277, 282, 310, 319, 328, 350, 359, 364, 404, 413, 452, 477, 537, 562, 608, 636, 658, 685, 748, 840, 915], "highest_polar_longitudinal_frequency_cm-1": 941}, "structure": {"cell": {"a": 6.71, "b": 6.906, "c": 7.843, "alpha": 94.22, "beta": 113.66, "gamma": 114.83}, "sites": [["Mn", "2i", 0.0573, 0.4322, 0.3213], ["V", "2i", 0.0081, 0.0671, 0.8268], ["V", "2i", 0.4737, 0.6129, 0.8306], ["Te", "2i", 0.4452, 0.8088, 0.2143], ["O", "2i", 0.0529, 0.1317, 0.3474], ["O", "2i", 0.1542, 0.7568, 0.2463], ["O", "2i", 0.2345, 0.0911, 0.0852], ["O", "2i", 0.2509, 0.595, 0.6173], ["O", "2i", 0.2888, 0.7251, 0.9417], ["O", "2i", 0.3224, 0.3181, 0.8667], ["O", "2i", 0.3538, 0.5147, 0.2457]], "relaxed_in": "r²SCAN+U (U = 1.7 eV on Mn and 1 eV on V)", "starting_structure": "a measured one from the Crystallography Open Database"}, "ground_state": {"method": "r²SCAN+U", "program": "dft", "energy_above_hull_meV_per_atom": 0, "magnetic_order": "ferromagnetic"}, "notes_on_the_results": {"notes": ["Of the 5.81 that the ions add to the mean permittivity, 0.93 comes from the vibration at 523 cm⁻¹ (kinetic energy 77% O and 21% V), 0.54 from that at 255 cm⁻¹ (52% O, 22% V, 15% Mn and 11% Te) and 0.48 from that at 185 cm⁻¹ (57% O, 16% Mn, 15% Te and 13% V). The lowest vibration that adds 0.1 or more is at 115 cm⁻¹ (36% Te, 26% O, 25% Mn and 13% V), and adds 0.21. The polar vibrations' mean frequency, weighted by what each adds and taken over inverse squares, is 252 cm⁻¹.", "The lowest optical vibration's kinetic energy is 74% Te, 13% O and 11% V, and the highest one's 75% O and 25% V.", "Where the gap without exact exchange is narrow or closed, as it is here, HSE06's electronic permittivity can be far off.", "The structure's symmetry forbids piezoelectricity.", "For comparison, the crystal was relaxed again and calculated wholly in PBEsol, with a U of 3.9 eV on Mn and 2.4 eV on V. Its volume there is the same. Its gap on the k-mesh is then 1.42 eV. That gives a mean electronic permittivity of 5.15 and a static one of 11.3, with the lowest vibration at 75 cm⁻¹. That relaxation, and any run in PBEsol with phonons or Berry phases, count in this record's times, but not in its values."]}, "run_times": {"this_property": ["r²SCAN+U finite-difference Γ-point phonons with their ground state (22 atoms, 80 k-points, spin-polarised): 39 min on 16 vCPUs (Intel Xeon).", "r²SCAN+U single point with Berry-phase polarisation, 67 runs (22 atoms, 180 k-points, spin-polarised): 40 s to 3.1 min each on 16 vCPUs, summing to 1.7 h.", "HSE06 single point (22 atoms, 36 k-points, spin-polarised): 12 min on 16 vCPUs (Intel Xeon).", "HSE06 DFPT permittivity and Born charges with their ground state (22 atoms, 36 k-points, further k-points of its own for the field's response, spin-polarised): 20 min on 32 vCPUs (Intel Xeon).", "PBEsol+U single point, 4 runs (22 atoms, spin-polarised): from 24 s (3×3×3 k-mesh, light settings) to 54 s (36 k-points) on 4 vCPUs (Intel Xeon), summing to 2.5 min.", "PBEsol+U single point (22 atoms, 150 k-points, spin-polarised): 46 s on 16 vCPUs (Intel Xeon).", "PBEsol+U search for the lowest filling of the orbitals, 2 runs (22 atoms, 12 k-points, spin-polarised, light settings): 17 to 55 s each on 4 vCPUs (Intel Xeon).", "PBEsol+U relaxation (22 atoms, 36 k-points, spin-polarised, 7 steps): 14 s on 16 vCPUs (AMD EPYC).", "PBEsol+U single point with band energies, 3 runs (22 atoms, 150 k-points, spin-polarised): from 16 s (bands at 15 k-points) to 54 s (bands at 44 k-points) on 16 vCPUs, summing to 91 s.", "PBEsol+U DFPT Γ-point phonons, permittivity and Born charges with their ground state (22 atoms, 80 k-points, further k-points of its own for the field's response, spin-polarised): 11 min on 16 vCPUs (Intel Xeon).", "Together these used 55 vCPU-hours."]}}